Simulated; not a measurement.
{"formula": "NbO2", "space_group": "P2_1/c", "property": "dielectric response", "method": {"name": "r²SCAN perturbation theory, at 0 K", "program": "dft", "known_error": "In our tests against measurements, in r²SCAN, electronic permittivities over 5, in transition metals' compounds, were typically 16% too high (12 crystals), and static ones from 20 to 40 were 16% off (20, mostly measured at room temperature)."}, "notes": ["In our tests on crystals that have gaps under 1.5 eV and no Pb or Bi, the electronic permittivity was up to 40% off.", "The indices and the reflectance, at normal incidence, hold well below the gap and above the vibrations, and the polarisability is by Clausius and Mossotti's relation. A single permittivity is a mean over directions, and the single index and the reflectance follow from the mean electronic permittivity. The principal indices are listed lowest first, and the birefringence is their spread.", "Tensors have x along a and y in the plane of a and b, and a Born tensor is that of the atom at its site's listed position, with a row for each direction of the field. An element's sites are numbered in the structure's order.", "The listed frequencies are harmonic, at Γ and transverse, with each degenerate set given once. Stability away from Γ wasn't calculated."], "caution": "Some of these results are doubtful; see the notes after them.", "structure": {"cell": {"a": 5.692, "b": 4.845, "c": 5.7, "beta": 116.53}, "sites": [["Nb", "4e", 0.2309, 0.0227, 0.2156], ["O", "4e", 0.1242, 0.7281, 0.404], ["O", "4e", 0.4045, 0.1997, 0.6083]], "relaxed_in": "r²SCAN", "starting_structure": "a calculated one from the Open Quantum Materials Database"}, "values": {"static_permittivity": 28.4, "electronic_permittivity": 10.7, "ionic_permittivity": 17.7, "refractive_index": 3.27, "principal_refractive_indices": [3.074, 3.342, 3.378], "birefringence": 0.304, "reflectance_below_the_gap": 0.282, "electronic_polarisability_Å3_per_formula_unit": 6.41, "static_permittivity_tensor": [[29.3, 0, -3.8], [0, 34.0, 0], [-3.8, 0, 22.0]], "electronic_permittivity_tensor": [[9.61, 0, -0.54], [0, 11.2, 0], [-0.54, 0, 11.3]], "born_charges_e": [{"site": "Nb", "mean": 5.05, "tensor": [[5.86, 1.44, -0.59], [1.97, 5.69, -1.67], [-0.42, -2.21, 3.61]]}, {"site": "O1", "mean": -2.12, "tensor": [[-2.64, -1.21, 0.47], [-1.96, -2.95, -0.11], [1.3, 0.63, -0.77]]}, {"site": "O2", "mean": -2.94, "tensor": [[-3.22, 1.84, 0.12], [1.24, -2.75, -1.07], [-0.88, 0.03, -2.84]]}], "infrared_active_frequencies_cm-1": [131, 220, 222, 257, 282, 288, 296, 340, 431, 434, 450, 563, 570, 698, 707], "permittivity_that_each_adds": [0.27, 3.79, 5.35, 0.21, 1.17, 0.9, 0.01, 2.4, 0.0, 0.05, 0.0, 1.65, 1.69, 0.16, 0.1], "other_optical_frequencies_cm-1": [127, 156, 163, 195, 206, 215, 277, 331, 345, 392, 412, 428, 458, 459, 579, 589, 641, 769], "highest_polar_longitudinal_frequency_cm-1": 745}, "measured": ["Measured on NbO2 (low-temperature tetragonal, I41/a): electronic permittivity 7.4 (along c, 298 K, IR reflectance oscillator fit).", "Measured on NbO2 (low-temperature phase (distorted rutile), I41/a): electronic permittivity 7.2 (in the basal plane, 298 K, IR reflectance oscillator fit).", "Measured on NbO2 (low-temperature phase (distorted rutile), I41/a): static permittivity 28 (in the basal plane, 298 K, IR reflectance oscillator fit).", "Measured on NbO2 (low-temperature tetragonal, I41/a): static permittivity 17.5 (along c, 298 K, IR reflectance oscillator fit)."], "ground_state": {"method": "r²SCAN", "program": "dft", "energy_above_hull_meV_per_atom": 0, "magnetic_order": "none"}, "notes_on_the_results": {"notes": ["The k-mesh may be coarse for the vibrations. It wasn't refined further, since a small error in their forces would change the static permittivity by under 4%.", "The least direct gap is only 0.81 eV in r²SCAN, whose gaps are usually too narrow, so the electronic permittivity and the figures that follow from it may be too large. In our tests r²SCAN's ε∞ was 7% above measurement in GaAs, but 29% in Cu₂O, whose band edge has d states.", "Of the 17.7 that the ions add to the mean permittivity, 5.35 comes from the vibration at 222 cm⁻¹ (kinetic energy 58% O and 42% Nb), 3.79 from that at 220 cm⁻¹ (87% O and 13% Nb) and 2.40 from that at 340 cm⁻¹ (51% O and 49% Nb). The lowest vibration that adds 0.1 or more is at 131 cm⁻¹ (88% Nb and 12% O), and adds 0.27. The polar vibrations' mean frequency, weighted by what each adds and taken over inverse squares, is 260 cm⁻¹.", "The lowest optical vibration's kinetic energy is 94% O, and the highest one's 98% O.", "The structure's symmetry forbids piezoelectricity.", "The remaining notes are on the crystal's structure and ground state.", "In r²SCAN, a gap as narrow as this crystal's is often half the real one, or less."]}, "run_times": {"this_property": ["r²SCAN DFPT Γ-point phonons, permittivity and Born charges with their ground state (12 atoms, 160 k-points, further k-points of its own for the field's response): 63 s on 16 vCPUs (AMD EPYC)."]}}